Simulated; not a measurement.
{"formula": "C15H14Br2N2O3", "space_group": "P-1", "property": "effective masses", "method": {"name": "r²SCAN+rVV10 without spin–orbit coupling or phonons, as the bare bands' conductivity masses, averaged over each edge's carriers at 300 K", "program": "The DFT code and BoltzTraP2 26.3.1"}, "notes": ["A carrier's mass is the harmonic mean over directions.", "The distance to the next band is the least at one k-point, among the states within 0.1 eV of the edge.", "Coordinates of k are in the reciprocal axes of the conventional cell.", "The remaining notes are on the crystal's structure and ground state.", "In a crystal of molecules, the gap in r²SCAN+rVV10 was typically 35 to 45% narrower than by G₀W₀ in our tests."], "caution": "The crystal's structure or ground state is in some doubt; see the notes after the results.", "values": {"electron_mass_mₑ": 4.8, "electron_masses_by_direction_mₑ": {"at 4° from c": 1.8, "at 9° from [1−10]": 24, "at 13° from [110]": 40}, "electron_density_of_states_mass_mₑ": 7.3, "effective_density_of_conduction_states_at_300_K_per_cm3": 4.9e+20, "conduction_bottom_at": "zone-boundary point k = (0.5, 0, 0)", "distance_to_the_next_conduction_band_eV": 0.04, "hole_mass_mₑ": 5.5, "hole_masses_by_direction_mₑ": {"at 11° from a": 3.4, "at 10° from [1−11]": 4.8, "at 21° from [011]": 24}, "hole_density_of_states_mass_mₑ": 5.3, "effective_density_of_valence_states_at_300_K_per_cm3": 3e+20, "valence_top_at": "Γ", "distance_to_the_next_valence_band_eV": 0.0}, "structure": {"cell": {"a": 7.132, "b": 8.21, "c": 13.499, "alpha": 96.95, "beta": 102.2, "gamma": 95.25}, "sites": [["C", "2i", 0.0649, 0.27, 0.2124], ["C", "2i", 0.187, 0.2391, 0.9072], ["C", "2i", 0.1845, 0.3329, 0.8283], ["C", "2i", 0.2238, 0.099, 0.5697], ["C", "2i", 0.2409, 0.1851, 0.4896], ["C", "2i", 0.3476, 0.1174, 0.0546], ["C", "2i", 0.3614, 0.2202, 0.9729], ["C", "2i", 0.3604, -0.0126, 0.7256], ["C", "2i", 0.3592, 0.4061, 0.815], ["C", "2i", 0.4165, 0.7597, 0.4423], ["C", "2i", 0.3859, 0.0792, 0.644], ["C", "2i", 0.4286, 0.8475, 0.3609], ["C", "2i", 0.4222, 0.2558, 0.4834], ["C", "2i", 0.4655, 0.6131, 0.1222], ["C", "2i", 0.4648, 0.7054, 0.0425], ["H", "2i", -0.006, 0.6519, 0.7334], ["H", "2i", 0.0401, 0.8755, 0.9173], ["H", "2i", 0.1741, 0.3464, 0.1867], ["H", "2i", 0.0528, 0.1787, 0.9183], ["H", "2i", 0.0494, 0.345, 0.7768], ["H", "2i", 0.0831, 0.0482, 0.5777], ["H", "2i", 0.1355, 0.1743, 0.2507], ["H", "2i", 0.1144, 0.2017, 0.433], ["H", "2i", 0.2147, 0.9351, 0.7271], ["H", "2i", 0.312, 0.9239, 0.2389], ["H", "2i", 0.3308, 0.5577, 0.1352], ["H", "2i", 0.3266, 0.7189, 0.9941], ["H", "2i", 0.3526, 0.8365, 0.8746], ["H", "2i", 0.437, 0.3264, 0.4221], ["O", "2i", 0.0909, 0.8003, 0.8708], ["O", "2i", 0.1936, 0.0392, 0.0582], ["O", "2i", 0.2696, 0.8582, 0.2902], ["N", "2i", 0.4905, 0.0278, 0.2047], ["N", "2i", 0.4889, 0.8869, 0.8724], ["Br", "2i", 0.1715, 0.6542, 0.4473], ["Br", "2i", 0.3551, 0.5308, 0.7053]], "relaxed_in": "r²SCAN+rVV10", "starting_structure": "a measured one from the Crystallography Open Database"}, "ground_state": {"method": "r²SCAN+rVV10", "program": "dft", "energy_above_hull_meV_per_atom": 307, "magnetic_order": "none"}, "notes_on_the_results": {"notes": ["The remaining notes are on the crystal's structure and ground state.", "The crystal's relaxation moved far from the starting structure.", "Its volume ends 6% smaller and its cell's b ends 10% shorter than in the measured structure from which it began. The calculation leaves out thermal and zero-point expansion."], "on_the_method": {"known_error": "We have no test on crystals of molecules or on bands as narrow as its electrons' and holes', whose masses depend strongly on the functional, and whose real carriers often hop as small polarons."}}, "run_times": {"this_property": ["r²SCAN+rVV10 single point with band energies, 7 runs (72 atoms, 18 k-points): from 12 s (bands at 1 k-point) to 2.5 min (bands at 275 k-points) on 16 vCPUs, summing to 9.4 min.", "BoltzTraP2, band interpolation and Boltzmann transport (72 atoms, 6 bands, 599 irreducible k-points): 20 s on 4 vCPUs (Intel Xeon).", "Together these used 2.5 vCPU-hours."]}}